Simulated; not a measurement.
{"formula": "CsH2Te", "space_group": "Cmcm", "property": "optical response and colour of a metal", "method": {"name": "r²SCAN+rVV10", "program": "dft", "known_error": "In our tests on 21 metals, its reflectance near 633 nm missed the measured one by 4 percentage points in the median, but by 19 to 28 in copper, TiN and AuAl₂, and in an earlier test by 38 in VN."}, "notes": ["The spectrum is that of independent particles, without local fields or spin–orbit coupling. The free electrons' damping isn't calculated, but taken as 0.1 eV. The transitions between bands are smeared by 0.1 eV, and their lifetimes, which would smooth peaks and dips, are left out.", "A reflectance is a flat surface's at normal incidence, and the colour is that of its mirror reflection in daylight. They and ε are means over polarisations. The film is free-standing and has that mean ε, and the sunlight is AM1.5G. The sphere is far smaller than the wavelength, and a value for a range is a mean over photon energy. The dip is the lowest clear local minimum from 390 to 750 nm, and its place is only rough.", "The lowest plasmon is taken as the first energy at which ε₁ rises through zero with an ε₂ under 2, or under 5 if that zero is sharp. The strongest peak of energy loss can lie far higher."], "caution": "Some of these results are doubtful; see the notes after them.", "values": {"unscreened_plasma_energy_of_free_electrons_eV": 2.76, "least_unscreened_plasma_energy_over_polarisations_eV": 0.03, "polarisation_of_plasmon_and_onset": "along c", "lowest_plasmon_eV": 1.72, "interband_onset_eV": 2.21, "width_of_clear_window_above_plasmon_eV": 0.5, "reflectance_percent": {"450 nm": 24, "550 nm": 19, "633 nm": 12, "650 nm": 11}, "permittivity_at_633_nm": {"ε1": 4.1, "ε2": 0.34}, "dip_in_reflectance": {"wavelength_nm": 690, "reflectance_percent": 9}, "interband_ε2": {"0.5 eV": 0.0, "0.75 eV": 0.0, "1 eV": 0.0, "1.25 eV": 0.0, "1.5 eV": 0.0, "2 eV": 0.25, "3 eV": 2.4, "5 eV": 4.9}, "colour_CIELAB": {"L*": 49, "a*": -9, "b*": -11, "C*": 14}, "sunlight_absorbed_by_an_opaque_piece_percent": 73, "daylight_through_a_10_nm_film_percent": 82, "width_of_hyperbolic_range_eV": 1.38, "absorption_of_a_small_sphere_in_water_um2_per_um3": {"400 to 700 nm": 6.0, "700 to 1350 nm": 11}, "mean_interband_ε2_from_800_to_2500_nm": 0.0}, "structure": {"cell": {"a": 5.816, "b": 12.871, "c": 5.746}, "sites": [["Cs", "4c", 0, 0.1339, 0.25], ["H", "8f", 0, 0.2745, 0.6849], ["Te", "4c", 0, 0.4569, 0.25]], "relaxed_in": "r²SCAN+rVV10", "starting_structure": "a calculated one from the Alexandria database"}, "ground_state": {"method": "r²SCAN+rVV10", "program": "dft", "energy_above_hull_meV_per_atom": 54, "magnetic_order": "none"}, "notes_on_the_results": {"notes": ["The free electrons' plasma energy is 2.76 eV (0.1 along a, 0.0 along b and 4.8 along c). The plasmon is given for light polarised along c, where the crystal conducts best. With the transitions between bands, the lowest plasmon lies at 1.72 eV, where that polarisation's ε₁ rises through zero and ε₂, with the free electrons' part, is 0.47. By axis, the lowest plasmons are: none under 8 eV along a, none under 8 eV (a zero at 6.55 eV is too damped) along b and 1.72 eV along c.", "Up to 8 eV, the mean ε₂ of the transitions between bands has local peaks of 4.2 at 2.6 eV, 3.8 at 3.6 eV and 5.4 at 5.3 eV. For light polarised along c, the ε₂ of the transitions between bands first reaches 1 at 2.21 eV. It stays under 1 from the plasmon up to 2.21 eV, which is a clear window of 0.50 eV.", "At 633 nm, depending on the polarisation, it reflects 13% along a, 14% along b and 8% along c, a contrast of 6 points.", "Between 0.5 and 5 eV, a small sphere of it in water absorbs with its most prominent peak at 1.48 eV, where its cross-section for each volume is 74 μm² per μm³ and ε is −3.4 + 0.71i for the polarisation that absorbs most. The sphere's plasmon needs ε₁ near −3.5 and a small ε₂.", "From 0.3 eV, the lowest energy that is looked at, to 1.68 eV the crystal is hyperbolic: ε₁ is negative for one polarisation and positive for another, and in both larger in size than ε₂. The loss matters least at 1.07 eV, where ε is 4.1 + 0.00i along a, 4.4 + 0.01i along b and −14 + 1.9i along c. Its upper end is set by the negative ε₁, and just beyond it ε is −0.35 + 0.48i along c.", "Its free electrons move almost only along one direction. Such a metal often opens a gap by a Peierls distortion, which needs a larger cell or less symmetry than the relaxation allows.", "The remaining notes are on the crystal's structure and ground state.", "The ground state's bands, in r²SCAN+rVV10, touch or overlap only slightly, and that functional can close a real gap."]}, "run_times": {"this_property": ["r²SCAN+rVV10 single point with independent-particle optics (8 atoms, 288 k-points, 88 bands, k·p interpolation between the k-points): 77 s on 4 vCPUs (Intel Xeon)."]}}